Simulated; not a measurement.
{"formula": "Sn2OF2", "space_group": "C2/m", "property": "shifts of the vibrations at Γ with pressure", "method": {"name": "harmonic modes at Γ, from force constants by displacements in r²SCAN+rVV10, in cells with 2% less and more volume, with the shape and atoms relaxed", "program": "The DFT code, with our own scripts for the modes and their slopes", "known_error": "In our tests on 14 insulators without moments, half of 62 measured slopes, all under 10 cm⁻¹ per GPa, were met within 0.4, and nine in ten within 1.1."}, "notes": ["A Grüneisen parameter is −d ln ν/d ln V, and a slope is that times the frequency over the bulk modulus, both at zero pressure and 0 K.", "Under 50 cm⁻¹ neither a Grüneisen parameter nor a slope counts as a value, since a small error in the forces can change them much.", "In our tests, two codes' Grüneisen parameters differed by up to 0.15 for lines above 170 cm⁻¹, and mostly by up to 0.4 for those from 90 to 150, and none under 90 was compared. For a line near 90 cm⁻¹ that pressure softens fast, they were −5.9 and −4.4.", "Polar modes are taken at their transverse frequencies.", "The cell's angles change too, so the axes' changes needn't add up to the volume's.", "The values leave out spin–orbit coupling.", "The remaining notes are on the crystal's structure and ground state.", "The gap in r²SCAN+rVV10 is typically 20 to 30% too narrow, by our tests."], "caution": "The crystal's structure or ground state is in some doubt; see the notes after the results.", "structure": {"cell": {"a": 9.216, "b": 7.872, "c": 5.013, "beta": 97.35}, "sites": [["Sn", "4g", 0, 0.2083, 0], ["Sn", "4i", 0.288, 0, 0.4861], ["O", "4i", 0.1071, 0, 0.1987], ["F", "8j", 0.1768, 0.1816, 0.7046]], "relaxed_in": "r²SCAN+rVV10", "starting_structure": "a measured one from the Crystallography Open Database"}, "values": {"highest_mode_slope_cm-1_per_GPa": 8.8, "highest_mode_gruneisen_parameter": 0.33, "least_gruneisen_parameter_of_modes_from_50_cm-1": -0.7, "modes": [{"frequency_cm-1": 44, "symmetry": "Bg", "allowed_in": "Raman", "gruneisen_parameter": null, "slope_cm-1_per_GPa": null, "kinetic_energy_and_motion": "Sn 91%"}, {"frequency_cm-1": 68, "symmetry": "Ag", "allowed_in": "Raman", "gruneisen_parameter": 0.1, "slope_cm-1_per_GPa": 0.4, "kinetic_energy_and_motion": "F 69%, O 22%"}, {"frequency_cm-1": 81, "symmetry": "Bg", "allowed_in": "Raman", "gruneisen_parameter": 0.9, "slope_cm-1_per_GPa": 3.1, "kinetic_energy_and_motion": "Sn 92%"}, {"frequency_cm-1": 90, "symmetry": "Au", "allowed_in": "infrared", "gruneisen_parameter": -0.2, "slope_cm-1_per_GPa": -0.8, "kinetic_energy_and_motion": "Sn 62%, F 33%"}, {"frequency_cm-1": 95, "symmetry": "Bu", "allowed_in": "infrared", "gruneisen_parameter": 1.2, "slope_cm-1_per_GPa": 4.9, "kinetic_energy_and_motion": "Sn 57%, F 41%; stretches Sn–F"}, {"frequency_cm-1": 100, "symmetry": "Ag", "allowed_in": "Raman", "gruneisen_parameter": 0.2, "slope_cm-1_per_GPa": 1.0, "kinetic_energy_and_motion": "Sn 85%"}, {"frequency_cm-1": 116, "symmetry": "Au", "allowed_in": "infrared", "gruneisen_parameter": -0.7, "slope_cm-1_per_GPa": -3.1, "kinetic_energy_and_motion": "F 79%, Sn 21%"}, {"frequency_cm-1": 118, "symmetry": "Bu", "allowed_in": "infrared", "gruneisen_parameter": 1.0, "slope_cm-1_per_GPa": 5.0, "kinetic_energy_and_motion": "F 70%, Sn 17%"}, {"frequency_cm-1": 119, "symmetry": "Bg", "allowed_in": "Raman", "gruneisen_parameter": 1.2, "slope_cm-1_per_GPa": 5.9, "kinetic_energy_and_motion": "F 88%"}, {"frequency_cm-1": 127, "symmetry": "Ag", "allowed_in": "Raman", "gruneisen_parameter": 0.7, "slope_cm-1_per_GPa": 3.5, "kinetic_energy_and_motion": "Sn 92%"}, {"frequency_cm-1": 137, "symmetry": "Au", "allowed_in": "infrared", "gruneisen_parameter": 0.5, "slope_cm-1_per_GPa": 2.5, "kinetic_energy_and_motion": "F 77%, Sn 23%"}, {"frequency_cm-1": 143, "symmetry": "Bg", "allowed_in": "Raman", "gruneisen_parameter": 1.4, "slope_cm-1_per_GPa": 8.4, "kinetic_energy_and_motion": "F 69%, Sn 31%"}, {"frequency_cm-1": 160, "symmetry": "Bu", "allowed_in": "infrared", "gruneisen_parameter": 0.4, "slope_cm-1_per_GPa": 2.5, "kinetic_energy_and_motion": "Sn 57%, F 35%"}, {"frequency_cm-1": 180, "symmetry": "Bg", "allowed_in": "Raman", "gruneisen_parameter": 0.92, "slope_cm-1_per_GPa": 6.8, "kinetic_energy_and_motion": "Sn 60%, F 40%"}, {"frequency_cm-1": 195, "symmetry": "Bu", "allowed_in": "infrared", "gruneisen_parameter": 0.36, "slope_cm-1_per_GPa": 2.9, "kinetic_energy_and_motion": "Sn 79%, F 21%"}, {"frequency_cm-1": 208, "symmetry": "Ag", "allowed_in": "Raman", "gruneisen_parameter": 0.3, "slope_cm-1_per_GPa": 2.6, "kinetic_energy_and_motion": "Sn 52%, F 43%"}, {"frequency_cm-1": 237, "symmetry": "Ag", "allowed_in": "Raman", "gruneisen_parameter": 0.34, "slope_cm-1_per_GPa": 3.3, "kinetic_energy_and_motion": "F 60%, Sn 23%, O 17%"}, {"frequency_cm-1": 262, "symmetry": "Bu", "allowed_in": "infrared", "gruneisen_parameter": 0.18, "slope_cm-1_per_GPa": 1.9, "kinetic_energy_and_motion": "O 69%, F 21%"}, {"frequency_cm-1": 274, "symmetry": "Ag", "allowed_in": "Raman", "gruneisen_parameter": 0.24, "slope_cm-1_per_GPa": 2.7, "kinetic_energy_and_motion": "O 50%, Sn 29%, F 21%"}, {"frequency_cm-1": 306, "symmetry": "Bg", "allowed_in": "Raman", "gruneisen_parameter": -0.17, "slope_cm-1_per_GPa": -2.2, "kinetic_energy_and_motion": "F 90%; stretches Sn–F"}, {"frequency_cm-1": 317, "symmetry": "Au", "allowed_in": "infrared", "gruneisen_parameter": -0.22, "slope_cm-1_per_GPa": -2.9, "kinetic_energy_and_motion": "F 95%; stretches Sn–F"}, {"frequency_cm-1": 329, "symmetry": "Bu", "allowed_in": "infrared", "gruneisen_parameter": -0.4, "slope_cm-1_per_GPa": -5.5, "kinetic_energy_and_motion": "F 84%; stretches Sn–F"}, {"frequency_cm-1": 352, "symmetry": "Ag", "allowed_in": "Raman", "gruneisen_parameter": -0.12, "slope_cm-1_per_GPa": -1.7, "kinetic_energy_and_motion": "F 92%; stretches Sn–F"}, {"frequency_cm-1": 431, "symmetry": "Bg", "allowed_in": "Raman", "gruneisen_parameter": 0.48, "slope_cm-1_per_GPa": 8.5, "kinetic_energy_and_motion": "O 96%; stretches Sn–O"}, {"frequency_cm-1": 497, "symmetry": "Au", "allowed_in": "infrared", "gruneisen_parameter": 0.08, "slope_cm-1_per_GPa": 1.7, "kinetic_energy_and_motion": "O 88%; stretches Sn–O"}, {"frequency_cm-1": 529, "symmetry": "Bu", "allowed_in": "infrared", "gruneisen_parameter": 0.18, "slope_cm-1_per_GPa": 4.0, "kinetic_energy_and_motion": "O 92%; stretches Sn–O"}, {"frequency_cm-1": 638, "symmetry": "Ag", "allowed_in": "Raman", "gruneisen_parameter": 0.33, "slope_cm-1_per_GPa": 8.8, "kinetic_energy_and_motion": "O 96%; stretches Sn–O"}], "bulk_modulus_GPa": 24, "percent_change_of_axes_for_1_percent_of_volume": {"a": 0.26, "b": 0.53, "c": 0.18}}, "ground_state": {"method": "r²SCAN+rVV10", "program": "dft", "energy_above_hull_meV_per_atom": 15, "magnetic_order": "none"}, "notes_on_the_results": {"notes": ["A separate calculation of its harmonic spectrum, by frozen waves, found no imaginary mode at its own wavevectors.", "The remaining notes are on the crystal's structure and ground state.", "Learned potentials relaxed some other structures of this formula and put them higher, and DFT didn't calculate them, so one may still be lower."]}, "run_times": {"this_property": ["r²SCAN+rVV10 relaxation in a fixed cell, 9 runs (10 atoms, 224 k-points): from 7 s (1 step) to 19 s (6 steps) on 16 vCPUs, summing to 1.9 min.", "r²SCAN+rVV10 finite-difference Γ-point phonons with their ground state, 2 runs (10 atoms, 90 k-points): 40 to 45 s each on 16 vCPUs (AMD EPYC).", "r²SCAN+rVV10 finite-difference Γ-point phonons with their ground state (10 atoms, 90 k-points): 52 s on 16 vCPUs (AMD EPYC).", "Together these used 66 vCPU-minutes."]}}